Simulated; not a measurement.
{"formula": "MgMnBr6", "space_group": "P-31m", "property": "relaxed structure and formation energy", "method": {"name": "r²SCAN+U+rVV10 (U = 1.7 eV on Mn)", "program": "dft", "known_error": "On oxides and halides with a U in our tests, it missed measured formation enthalpies by 0.03 eV per atom and volumes by 2% on average. Its competing phases and elements may have used any of our builds. Put on one zero, their energies agreed within 0.13 meV per atom in nine of ten, but about one magnetic run in fifty ended in another state."}, "notes": ["A learned potential took the relaxation's first steps, and DFT finished it. No distortion of lower symmetry was looked for, except any that an order of spins or orbitals brings, so the crystal may be unstable against one.", "The hull is built from a list of measured and predicted phases of these elements, in the same method. Most of those were relaxed by a learned potential and then loosely by DFT, which in a few left the potential's cell as it was.", "The energies of the metals with a U, and of O₂, F₂ and Cl₂, each have a shift that is fitted to measured formation enthalpies.", "The formation energy is relative to hcp Mg, Mn's fitted energy and solid Br₂.", "Our list of phases has no other structure of this formula, so none was compared.", "In our tests on five chlorides and bromides, the gap in r²SCAN with a U was up to 1.5 eV too narrow.", "r²SCAN+U+rVV10 can choose the wrong magnetic order, or give one to a crystal that really has none."], "caution": "Some of these results are doubtful; see the notes after them.", "values": {"formation_energy_eV_per_atom": -0.983, "energy_above_hull_meV_per_atom": 131, "band_gap_eV": 0.34, "gap_is_direct": false, "least_direct_gap_eV": 0.56, "density_g_per_cm3": 4.04, "volume_Å3_per_atom": 28.67, "magnetic_order": "ferromagnetic", "kind_of_order_is_decided_in_this_method": true, "net_moment_μB_per_formula_unit": 3.0, "dimensions_of_bonding": 1, "is_polar": false, "nearest_neighbours_Å": {"Mn–Br": 2.48, "Mg–Br": 2.64}, "neighbours": {"Mg": "6 Br at 2.64 Å [MgBr₆ octahedron, angles 82 to 98°]", "Mn": "6 Br at 2.48 Å [MnBr₆ octahedron]", "Br": "1 Mn at 2.48 Å and 1 Mg at 2.64 Å"}, "shortest_distances_of_other_pairs_Å": {"Mg–Mn": 3.19}, "lowest_mixture_of_other_formulas": [{"formula": "MgBr2", "space_group": "P-3m1", "share_of_atoms": 0.375, "formation_energy_eV_per_atom": -1.71, "structure_is_from": "the Materials Project"}, {"formula": "MnBr2", "space_group": "P-3m1", "share_of_atoms": 0.375, "formation_energy_eV_per_atom": -1.259, "structure_is_from": "the Materials Project"}, {"formula": "Br2", "share_of_atoms": 0.25}], "energy_above_that_mixture_meV_per_atom": 131}, "structure": {"cell": {"a": 6.443, "c": 6.381}, "sites": [["Mg", "1a", 0, 0, 0], ["Mn", "1b", 0, 0, 0.5], ["Br", "6k", 0.3108, 0, 0.2697]], "relaxed_in": "r²SCAN+U+rVV10 (U = 1.7 eV on Mn)", "before_relaxation": {"source": "a calculated one from the Alexandria database", "space_group": "C2/m", "cell": {"a": 7.092, "b": 12.393, "c": 6.433, "beta": 90.63}, "sites": [["Mg", "2a", 0, 0, 0], ["Mn", "2c", 0, 0, 0.5], ["Br", "4i", 0.2817, 0, 0.729], ["Br", "8j", 0.1407, 0.1396, 0.276]]}}, "notes_on_the_results": {"notes": ["The crystal's relaxation began in space group C2/m with 8 atoms in the primitive cell, and ended within 0.03 Å of the higher symmetry of space group P-31m.", "Through its 6 Br, Mg shares faces with 2 Mn. Through its 6 Br, Mn shares faces with 2 Mg.", "The strongest bonds, judged by their lengths, form chains, and the shortest contact between those is Br–Br at 3.82 Å.", "Occupations of the d shells' natural orbitals, out of 1 for each spin, with U = 1.7 eV on Mn: Mn, majority 1.00 × 3, 0.75 × 2 and minority 0.28 × 2, 0.07 × 3.", "The electrons with a U may settle in several states, and this is the lowest that a search found in this cell.", "The band gap is indirect, from K to L. Both edges of the gap belong to the majority spin. The least direct gap within one spin lies at a point near k = (0.34, 0.33, 0.26). Here k is in the reciprocal axes of the conventional cell."]}, "run_times": {"relaxation_and_ground_state": ["The learned potential PET-OMat, first guess at the structure, which DFT may not use (8 atoms): 9 s on 4 vCPUs (AMD EPYC).", "r²SCAN+U+rVV10 single point, 10 runs (8 atoms, spin-polarised): from 6 s (3×3×3 k-mesh, light settings) to 12 s (96 k-points, light settings) on 4 vCPUs, summing to 83 s.", "r²SCAN+U+rVV10 single point, 11 runs (spin-polarised): from 4 s (8 atoms, 90 k-points, light settings) to 15 s (32 atoms, 24 k-points, light settings) on 16 vCPUs, summing to 89 s.", "r²SCAN+U+rVV10 relaxation, 8 runs (spin-polarised): from 10 s (8 atoms, 180 k-points, 2 steps) to 93 s (32 atoms, 24 k-points, 6 steps) on 16 vCPUs (Intel Xeon), summing to 4.2 min.", "r²SCAN+U+rVV10 search for the lowest filling of the orbitals (8 atoms, 12 k-points, spin-polarised, light settings): 22 s on 4 vCPUs (Intel Xeon).", "r²SCAN+U+rVV10 single point with band energies, 3 runs (8 atoms, 192 k-points, spin-polarised): from 10 s (bands at 10 k-points) to 24 s (bands at 162 k-points) on 16 vCPUs, summing to 50 s.", "Together these used 1.9 vCPU-hours."]}}